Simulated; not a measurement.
{"material": "amorphous Mg₀.₆Ca₀.₄O₁ on 4H-SiC", "family": "amorphous insulators on GaN and silicon carbide", "design": {"channel": "4H-SiC", "host": "Mg", "guest": "Ca", "share": 0.4, "nitrogen": 0}, "what": "one periodic stack of amorphous Mg₀.₆Ca₀.₄O₁ and 4H-SiC(0001), with two interfaces", "formula": "Ca23Mg34C120H24O69Si120", "method": "Quenched from the melt with the learned potential PET-MAD, and partly relaxed in r²SCAN with the channel's inner planes held. The barriers use this stack's line-up, HSE06 edges for the channel, and dielectric-dependent PBE0 edges for the vibrating glass. The channel is two mirrored halves, whose backs are capped with hydrogen and face each other across a gap.", "check_against_measurements": {"summary": "Barriers for holes were compared with 18 photoemission values from three groups, mostly of simple oxides on GaN. A change of insulator within one group's values was 0.63 eV off, against 1.03 eV for predicting no change, but among the metal oxides alone it was hardly better than predicting no change. Barriers for electrons failed the same check (1.6 eV off, no better than no change), and oxynitrides, the interface's own dipole and the other properties are unchecked.", "properties": {"barrier for holes": {"bar": "missed, with an error in a change of 0.63 eV, where 0.5 was allowed and predicting no change gives 1.03", "least_change_taken_as_resolved": "0.65 eV"}}, "failed": {"barrier for electrons": "an error in a change of 1.63 eV, against a bar of 0.50 and 1.60 for predicting no change"}}, "known_limit": "Against 12 measured cases on GaN and SiC, ten of this method's conduction edges were within about 0.8 eV, as often high as low. MgO's was about 3 eV too low, and that of an oxide of Al and Ti 1.5 eV too high. So a change in the barrier for electrons between insulators was no better than predicting none.", "caveats": ["By our own rule, a cell is partly crystallised if its cations' strongest Bragg peak is over half a perfect crystal's. Glassy ones have 0.15 to 0.4 of it, and some lie between.", "The hybrid's gaps of these glasses can miss those of real films by about 2 eV either way. Silica's is 9.9 eV against a measured 8.9 (Afanas'ev and Stesmans, 2000), and MgO's barriers on GaN are 2.3 eV for holes and 0.1 for electrons, against a measured 1.2 and 2.8 (Supardan and colleagues, 2019)."], "why_null": "On GaN, this method put the conduction edge about 3 eV too low for MgO, and 1.5 eV too high for an oxide of Al and Ti, so it gives no barrier for electrons for insulators like those.", "quench_ps": 13.8, "partly_crystallised": false, "strongest_bragg_peak_of_the_cations": 0.185, "barriers_ev": {"electrons": null, "holes": 1.911}, "r2scan_gap_at_one_k_point_ev": 1.665, "largest_force_left_ev_angstrom": 0.068, "structure_from_learned_potential": {"lattice_angstrom": [[9.228, 5.328, 0.0], [-9.228, 5.328, 0.0], [0.0, 0.0, 47.454]], "sites_fractional": [["Si", 0.9975, 0.5004, 0.5776], ["Si", 0.1672, 0.8349, 0.5777], ["Si", 0.0036, 0.9986, 0.5786], ["Si", 0.1614, 0.3319, 0.5777], ["Si", 0.3324, 0.6661, 0.5694], ["Si", 0.3325, 0.1702, 0.5791], ["Si", 0.5021, 0.5003, 0.579], ["Si", 0.6689, 0.8362, 0.579], ["Si", 0.5002, 0.0046, 0.5786], ["Si", 0.6657, 0.3329, 0.5794], ["Si", 0.8328, 0.6666, 0.5779], ["Si", 0.8364, 0.1711, 0.5777], ["C", 0.1662, 0.6675, 0.5638], ["C", 0.3336, 0.0023, 0.565], ["C", 0.1668, 0.1682, 0.5644], ["C", 0.3342, 0.4992, 0.5647], ["C", 0.5007, 0.8359, 0.5653], ["C", 0.5002, 0.3348, 0.5651], ["C", 0.6661, 0.6685, 0.5651], ["C", 0.8344, 0.001, 0.5652], ["C", 0.6664, 0.1669, 0.5647], ["C", 0.8311, 0.4995, 0.5646], ["C", 0.0003, 0.8311, 0.5641], ["C", 0.9997, 0.3364, 0.5636], ["Si", 0.1656, 0.6667, 0.5235], ["Si", 0.3334, 0.0013, 0.5249], ["Si", 0.1664, 0.1665, 0.5249], ["Si", 0.3336, 0.4988, 0.5239], ["Si", 0.5012, 0.8349, 0.524], ["Si", 0.5003, 0.3336, 0.5251], ["Si", 0.6671, 0.667, 0.5249], ["Si", 0.8339, 0.0001, 0.5251], ["Si", 0.6665, 0.1672, 0.5249], ["Si", 0.8322, 0.4993, 0.5248], ["Si", 0.9999, 0.8331, 0.5247], ["Si", 0.9992, 0.3332, 0.5243], ["C", 0.1667, 0.5, 0.5113], ["C", 0.3333, 0.8333, 0.5113], ["C", 0.1667, 1.0, 0.5113], ["C", 0.3333, 0.3333, 0.5113], ["C", 0.5, 0.6667, 0.5113], ["C", 0.5, 0.1667, 0.5113], ["C", 0.6667, 0.5, 0.5113], ["C", 0.8333, 0.8333, 0.5113], ["C", 0.6667, 1.0, 0.5113], ["C", 0.8333, 0.3333, 0.5113], ["C", 0.0, 0.6667, 0.5113], ["C", 0.0, 0.1667, 0.5113], ["Si", 0.1667, 0.5, 0.4714], ["Si", 0.3333, 0.8333, 0.4714], ["Si", 0.1667, 1.0, 0.4714], ["Si", 0.3333, 0.3333, 0.4714], ["Si", 0.5, 0.6667, 0.4714], ["Si", 0.5, 0.1667, 0.4714], ["Si", 0.6667, 0.5, 0.4714], ["Si", 0.8333, 0.8333, 0.4714], ["Si", 0.6667, 1.0, 0.4714], ["Si", 0.8333, 0.3333, 0.4714], ["Si", 0.0, 0.6667, 0.4714], ["Si", 0.0, 0.1667, 0.4714], ["C", 0.1667, 0.6667, 0.4581], ["C", 0.3333, 0.0, 0.4581], ["C", 0.1667, 0.1667, 0.4581], ["C", 0.3333, 0.5, 0.4581], ["C", 0.5, 0.8333, 0.4581], ["C", 0.5, 0.3333, 0.4581], ["C", 0.6667, 0.6667, 0.4581], ["C", 0.8333, 0.0, 0.4581], ["C", 0.6667, 0.1667, 0.4581], ["C", 0.8333, 0.5, 0.4581], ["C", 0.0, 0.8333, 0.4581], ["C", 0.0, 0.3333, 0.4581], ["Si", 0.1667, 0.6667, 0.4183], ["Si", 0.3333, 0.0, 0.4183], ["Si", 0.1667, 0.1667, 0.4183], ["Si", 0.3333, 0.5, 0.4183], ["Si", 0.5, 0.8333, 0.4183], ["Si", 0.5, 0.3333, 0.4183], ["Si", 0.6667, 0.6667, 0.4183], ["Si", 0.8333, 0.0, 0.4183], ["Si", 0.6667, 0.1667, 0.4183], ["Si", 0.8333, 0.5, 0.4183], ["Si", 0.0, 0.8333, 0.4183], ["Si", 0.0, 0.3333, 0.4183], ["C", 1.0, 0.5, 0.4052], ["C", 0.1667, 0.8333, 0.4052], ["C", 0.0, 0.0, 0.4052], ["C", 0.1667, 0.3333, 0.4052], ["C", 0.3333, 0.6667, 0.4052], ["C", 0.3333, 0.1667, 0.4052], ["C", 0.5, 0.5, 0.4052], ["C", 0.6667, 0.8333, 0.4052], ["C", 0.5, 1.0, 0.4052], ["C", 0.6667, 0.3333, 0.4052], ["C", 0.8333, 0.6667, 0.4052], ["C", 0.8333, 0.1667, 0.4052], ["Si", 1.0, 0.5, 0.3653], ["Si", 0.1667, 0.8333, 0.3653], ["Si", 0.0, 0.0, 0.3653], ["Si", 0.1667, 0.3333, 0.3653], ["Si", 0.3333, 0.6667, 0.3653], ["Si", 0.3333, 0.1667, 0.3653], ["Si", 0.5, 0.5, 0.3653], ["Si", 0.6667, 0.8333, 0.3653], ["Si", 0.5, 1.0, 0.3653], ["Si", 0.6667, 0.3333, 0.3653], ["Si", 0.8333, 0.6667, 0.3653], ["Si", 0.8333, 0.1667, 0.3653], ["C", 0.1667, 0.6667, 0.352], ["C", 0.3333, 0.0, 0.352], ["C", 0.1667, 0.1667, 0.352], ["C", 0.3333, 0.5, 0.352], ["C", 0.5, 0.8333, 0.352], ["C", 0.5, 0.3333, 0.352], ["C", 0.6667, 0.6667, 0.352], ["C", 0.8333, 0.0, 0.352], ["C", 0.6667, 0.1667, 0.352], ["C", 0.8333, 0.5, 0.352], ["C", 0.0, 0.8333, 0.352], ["C", 0.0, 0.3333, 0.352], ["H", 0.1667, 0.6667, 0.3294], ["H", 0.3333, 0.0, 0.3294], ["H", 0.1667, 0.1667, 0.3294], ["H", 0.3333, 0.5, 0.3294], ["H", 0.5, 0.8333, 0.3294], ["H", 0.5, 0.3333, 0.3294], ["H", 0.6667, 0.6667, 0.3294], ["H", 0.8333, 0.0, 0.3294], ["H", 0.6667, 0.1667, 0.3294], ["H", 0.8333, 0.5, 0.3294], ["H", 0.0, 0.8333, 0.3294], ["H", 0.0, 0.3333, 0.3294], ["Si", 0.998, 0.4976, 0.9994], ["Si", 0.1682, 0.8333, 0.9976], ["Si", 0.0033, 0.0043, 0.9981], ["Si", 0.1704, 0.3385, 0.9982], ["Si", 0.3309, 0.6696, 0.0007], ["Si", 0.3293, 0.1665, 0.0016], ["Si", 0.4995, 0.5032, 0.9991], ["Si", 0.667, 0.8356, 0.0075], ["Si", 0.5025, 0.0101, 0.9991], ["Si", 0.6652, 0.3389, 0.0018], ["Si", 0.8418, 0.6719, 0.9984], ["Si", 0.8335, 0.1684, 0.9994], ["C", 0.164, 0.667, 0.013], ["C", 0.3328, 0.999, 0.0133], ["C", 0.1636, 0.1694, 0.0132], ["C", 0.3355, 0.5043, 0.0131], ["C", 0.501, 0.8392, 0.0128], ["C", 0.4977, 0.3375, 0.0138], ["C", 0.6702, 0.6685, 0.0122], ["C", 0.8354, 0.0021, 0.0127], ["C", 0.6688, 0.171, 0.0136], ["C", 0.8347, 0.5049, 0.0134], ["C", 0.0037, 0.8381, 0.012], ["C", 0.0012, 0.3329, 0.0128], ["Si", 0.1655, 0.6665, 0.0527], ["Si", 0.3329, 0.9993, 0.0528], ["Si", 0.1657, 0.1671, 0.0528], ["Si", 0.3329, 0.4997, 0.0528], ["Si", 0.4995, 0.8346, 0.0537], ["Si", 0.4991, 0.3341, 0.0532], ["Si", 0.6674, 0.6659, 0.0534], ["Si", 0.8349, 0.0013, 0.0536], ["Si", 0.667, 0.1677, 0.0531], ["Si", 0.8343, 0.5014, 0.053], ["Si", 0.0016, 0.8343, 0.0523], ["Si", 0.0005, 0.3335, 0.0526], ["C", 0.1667, 0.5, 0.0662], ["C", 0.3333, 0.8333, 0.0662], ["C", 0.1667, 1.0, 0.0662], ["C", 0.3333, 0.3333, 0.0662], ["C", 0.5, 0.6667, 0.0662], ["C", 0.5, 0.1667, 0.0662], ["C", 0.6667, 0.5, 0.0662], ["C", 0.8333, 0.8333, 0.0662], ["C", 0.6667, 1.0, 0.0662], ["C", 0.8333, 0.3333, 0.0662], ["C", 0.0, 0.6667, 0.0662], ["C", 0.0, 0.1667, 0.0662], ["Si", 0.1667, 0.5, 0.1061], ["Si", 0.3333, 0.8333, 0.1061], ["Si", 0.1667, 1.0, 0.1061], ["Si", 0.3333, 0.3333, 0.1061], ["Si", 0.5, 0.6667, 0.1061], ["Si", 0.5, 0.1667, 0.1061], ["Si", 0.6667, 0.5, 0.1061], ["Si", 0.8333, 0.8333, 0.1061], ["Si", 0.6667, 1.0, 0.1061], ["Si", 0.8333, 0.3333, 0.1061], ["Si", 0.0, 0.6667, 0.1061], ["Si", 0.0, 0.1667, 0.1061], ["C", 0.1667, 0.6667, 0.1194], ["C", 0.3333, 0.0, 0.1194], ["C", 0.1667, 0.1667, 0.1194], ["C", 0.3333, 0.5, 0.1194], ["C", 0.5, 0.8333, 0.1194], ["C", 0.5, 0.3333, 0.1194], ["C", 0.6667, 0.6667, 0.1194], ["C", 0.8333, 0.0, 0.1194], ["C", 0.6667, 0.1667, 0.1194], ["C", 0.8333, 0.5, 0.1194], ["C", 0.0, 0.8333, 0.1194], ["C", 0.0, 0.3333, 0.1194], ["Si", 0.1667, 0.6667, 0.1592], ["Si", 0.3333, 0.0, 0.1592], ["Si", 0.1667, 0.1667, 0.1592], ["Si", 0.3333, 0.5, 0.1592], ["Si", 0.5, 0.8333, 0.1592], ["Si", 0.5, 0.3333, 0.1592], ["Si", 0.6667, 0.6667, 0.1592], ["Si", 0.8333, 0.0, 0.1592], ["Si", 0.6667, 0.1667, 0.1592], ["Si", 0.8333, 0.5, 0.1592], ["Si", 0.0, 0.8333, 0.1592], ["Si", 0.0, 0.3333, 0.1592], ["C", 1.0, 0.5, 0.1723], ["C", 0.1667, 0.8333, 0.1723], ["C", 0.0, 0.0, 0.1723], ["C", 0.1667, 0.3333, 0.1723], ["C", 0.3333, 0.6667, 0.1723], ["C", 0.3333, 0.1667, 0.1723], ["C", 0.5, 0.5, 0.1723], ["C", 0.6667, 0.8333, 0.1723], ["C", 0.5, 1.0, 0.1723], ["C", 0.6667, 0.3333, 0.1723], ["C", 0.8333, 0.6667, 0.1723], ["C", 0.8333, 0.1667, 0.1723], ["Si", 1.0, 0.5, 0.2122], ["Si", 0.1667, 0.8333, 0.2122], ["Si", 0.0, 0.0, 0.2122], ["Si", 0.1667, 0.3333, 0.2122], ["Si", 0.3333, 0.6667, 0.2122], ["Si", 0.3333, 0.1667, 0.2122], ["Si", 0.5, 0.5, 0.2122], ["Si", 0.6667, 0.8333, 0.2122], ["Si", 0.5, 1.0, 0.2122], ["Si", 0.6667, 0.3333, 0.2122], ["Si", 0.8333, 0.6667, 0.2122], ["Si", 0.8333, 0.1667, 0.2122], ["C", 0.1667, 0.6667, 0.2255], ["C", 0.3333, 0.0, 0.2255], ["C", 0.1667, 0.1667, 0.2255], ["C", 0.3333, 0.5, 0.2255], ["C", 0.5, 0.8333, 0.2255], ["C", 0.5, 0.3333, 0.2255], ["C", 0.6667, 0.6667, 0.2255], ["C", 0.8333, 0.0, 0.2255], ["C", 0.6667, 0.1667, 0.2255], ["C", 0.8333, 0.5, 0.2255], ["C", 0.0, 0.8333, 0.2255], ["C", 0.0, 0.3333, 0.2255], ["H", 0.1667, 0.6667, 0.2481], ["H", 0.3333, 0.0, 0.2481], ["H", 0.1667, 0.1667, 0.2481], ["H", 0.3333, 0.5, 0.2481], ["H", 0.5, 0.8333, 0.2481], ["H", 0.5, 0.3333, 0.2481], ["H", 0.6667, 0.6667, 0.2481], ["H", 0.8333, 0.0, 0.2481], ["H", 0.6667, 0.1667, 0.2481], ["H", 0.8333, 0.5, 0.2481], ["H", 0.0, 0.8333, 0.2481], ["H", 0.0, 0.3333, 0.2481], ["Mg", 0.8598, 0.2602, 0.8143], ["O", 0.506, 0.8129, 0.697], ["Mg", 0.6, 0.807, 0.8961], ["O", 0.7697, 0.3691, 0.9137], ["O", 0.7626, 0.1147, 0.7254], ["O", 0.421, 0.1136, 0.7308], ["Mg", 0.4671, 0.6189, 0.6889], ["Mg", 0.132, 0.8359, 0.8755], ["O", 0.9578, 0.7106, 0.7751], ["O", 0.5036, 0.024, 0.9648], ["O", 0.8266, 0.1579, 0.9652], ["O", 0.4121, 0.2903, 0.6786], ["O", 0.8918, 0.3892, 0.7808], ["O", 0.9998, 0.0074, 0.9635], ["O", 0.8261, 0.8579, 0.7439], ["Ca", 0.3331, 0.8992, 0.7643], ["O", 0.7195, 0.5647, 0.8077], ["O", 0.6494, 0.6333, 0.671], ["Mg", 0.3023, 0.1675, 0.7572], ["O", 0.3137, 0.8449, 0.8864], ["O", 0.9512, 0.6824, 0.8898], ["Ca", 0.1914, 0.7139, 0.6927], ["O", 0.6637, 0.3234, 0.6136], ["O", 0.4994, 0.0052, 0.6135], ["O", 0.1394, 0.9744, 0.9079], ["Mg", 0.4826, 0.5616, 0.8519], ["O", 0.7544, 0.2969, 0.6718], ["Ca", 0.1736, 0.368, 0.7079], ["Mg", 0.9624, 0.5483, 0.8628], ["Mg", 0.6006, 0.3591, 0.8945], ["O", 0.7592, 0.7967, 0.9154], ["Ca", 0.6808, 0.2806, 0.7537], ["Mg", 0.6445, 0.4252, 0.84], ["O", 0.8273, 0.6639, 0.6127], ["Mg", 0.1039, 0.3464, 0.8689], ["Mg", 0.0398, 0.8918, 0.7518], ["O", 0.2307, 0.6497, 0.7694], ["O", 0.1602, 0.342, 0.6112], ["Mg", 0.6879, 0.1738, 0.6343], ["O", 0.43, 0.9114, 0.8109], ["O", 0.8503, 0.6824, 0.9635], ["O", 0.1007, 0.8373, 0.7181], ["Ca", 0.5072, 0.386, 0.7209], ["Mg", 0.7571, 0.7007, 0.7754], ["O", 0.549, 0.6694, 0.7844], ["O", 0.8455, 0.1856, 0.6118], ["O", 0.5207, 0.8738, 0.7544], ["Mg", 0.2745, 0.6366, 0.8841], ["O", 0.661, 0.8337, 0.6137], ["O", 0.7478, 0.4769, 0.7228], ["O", 0.9789, 0.477, 0.9657], ["Ca", 0.7837, 0.2355, 0.8788], ["Mg", 0.5152, 0.4757, 0.7947], ["O", 0.3335, 0.1704, 0.6134], ["O", 0.6583, 0.3392, 0.9677], ["O", 0.1396, 0.1557, 0.7359], ["Mg", 0.6816, 0.6361, 0.9412], ["O", 0.3235, 0.1614, 0.9682], ["Ca", 0.2595, 0.6663, 0.8164], ["Mg", 0.8327, 0.1734, 0.687], ["Mg", 0.8069, 0.9832, 0.8398], ["Mg", 0.6587, 0.893, 0.7266], ["O", 0.6892, 0.0304, 0.6613], ["O", 0.0672, 0.4902, 0.8888], ["Mg", 0.0672, 0.0488, 0.8755], ["O", 0.1704, 0.8276, 0.6121], ["O", 0.5045, 0.5029, 0.6136], ["Ca", 0.2082, 0.1943, 0.9331], ["Mg", 0.8036, 0.7282, 0.8786], ["Mg", 0.322, 1.0, 0.6306], ["O", 0.0607, 0.1964, 0.8985], ["O", 0.8186, 0.398, 0.8387], ["O", 0.3352, 0.9397, 0.6686], ["O", 0.0064, 0.5215, 0.6113], ["O", 0.4049, 0.5218, 0.7256], ["O", 0.5102, 0.5254, 0.9644], ["O", 0.0714, 0.6866, 0.8336], ["O", 0.2844, 0.5397, 0.6669], ["O", 0.93, 0.2014, 0.8473], ["O", 0.4438, 0.3817, 0.8302], ["Ca", 0.9883, 0.5702, 0.9243], ["O", 0.1999, 0.0083, 0.7829], ["Ca", 0.5043, 0.9561, 0.8564], ["Mg", 0.803, 0.3111, 0.9499], ["O", 0.0204, 0.2202, 0.6723], ["Ca", 0.8843, 0.0389, 0.6393], ["Ca", 0.856, 0.0431, 0.9272], ["O", 0.67, 0.0149, 0.8979], ["Ca", 0.6316, 0.4081, 0.6552], ["O", 0.3346, 0.6821, 0.9671], ["Ca", 0.3688, 0.8471, 0.935], ["Ca", 0.3122, 0.3419, 0.6419], ["Ca", 0.3794, 0.1525, 0.8198], ["Ca", 0.0496, 0.8695, 0.8173], ["O", 0.9147, 0.8949, 0.8531], ["Mg", 0.4077, 0.6553, 0.7542], ["O", 0.488, 0.3157, 0.7714], ["O", 0.1921, 0.3547, 0.9641], ["Mg", 0.3465, 0.5364, 0.9465], ["O", 0.2153, 0.0236, 0.8529], ["Mg", 0.4901, 0.1921, 0.9488], ["Mg", 0.0325, 0.5551, 0.755], ["O", 0.9661, 0.6243, 0.6708], ["Mg", 0.893, 0.5495, 0.8049], ["Mg", 0.9958, 0.6761, 0.6314], ["Mg", 0.3509, 0.0898, 0.8857], ["Ca", 0.0595, 0.4106, 0.6441], ["Ca", 0.2433, 0.0619, 0.6975], ["O", 0.0471, 0.4859, 0.7173], ["Mg", 0.5849, 0.8794, 0.7926], ["Ca", 0.533, 0.0427, 0.6981], ["O", 0.1622, 0.8242, 0.9629], ["O", 0.5968, 0.7967, 0.854], ["Mg", 0.6684, 0.6732, 0.6306], ["O", 0.282, 0.527, 0.8521], ["O", 0.4275, 0.2359, 0.9145], ["O", 0.7807, 0.0457, 0.8007], ["O", 0.5424, 0.197, 0.8631], ["Mg", 0.0243, 0.8638, 0.9416], ["Ca", 0.8532, 0.7071, 0.7031], ["Mg", 0.8781, 0.4558, 0.6965], ["Ca", 0.9181, 0.1058, 0.7565], ["O", 0.4136, 0.6622, 0.9133], ["O", 0.011, 0.9895, 0.612], ["O", 0.6333, 0.533, 0.8744], ["Ca", 0.4899, 0.8387, 0.6482]]}, "structure_after_r2scan": {"lattice_angstrom": [[9.228, 5.328, 0.0], [-9.228, 5.328, 0.0], [0.0, 0.0, 47.454]], "sites_fractional": [["Si", 0.9973, 0.4976, 0.5775], ["Si", 0.1653, 0.8315, 0.5774], ["Si", 0.0038, 0.9971, 0.5787], ["Si", 0.1607, 0.3298, 0.5771], ["Si", 0.3312, 0.6636, 0.5696], ["Si", 0.332, 0.1673, 0.5786], ["Si", 0.5003, 0.4964, 0.5786], ["Si", 0.6672, 0.8318, 0.5786], ["Si", 0.4986, 0.0015, 0.5782], ["Si", 0.665, 0.3302, 0.5792], ["Si", 0.8324, 0.6644, 0.5779], ["Si", 0.8356, 0.1679, 0.5777], ["C", 0.1652, 0.6649, 0.5636], ["C", 0.3322, 0.9993, 0.5647], ["C", 0.1665, 0.1662, 0.5642], ["C", 0.3334, 0.4973, 0.5644], ["C", 0.4999, 0.8334, 0.5652], ["C", 0.4997, 0.3321, 0.5648], ["C", 0.6652, 0.6653, 0.565], ["C", 0.8336, 0.9983, 0.5653], ["C", 0.666, 0.1645, 0.5647], ["C", 0.8308, 0.4976, 0.5646], ["C", 0.9991, 0.8295, 0.5641], ["C", 0.9983, 0.3334, 0.5635], ["Si", 0.1655, 0.6662, 0.5235], ["Si", 0.3331, 0.0007, 0.5249], ["Si", 0.1662, 0.166, 0.5248], ["Si", 0.3335, 0.4987, 0.5238], ["Si", 0.5008, 0.8342, 0.5239], ["Si", 0.5004, 0.3332, 0.5251], ["Si", 0.6671, 0.6663, 0.525], ["Si", 0.8338, 0.9995, 0.5252], ["Si", 0.6664, 0.1668, 0.525], ["Si", 0.8322, 0.4989, 0.5249], ["Si", 0.9998, 0.8329, 0.5247], ["Si", 0.9988, 0.3327, 0.5244], ["C", 0.1667, 0.5, 0.5113], ["C", 0.3333, 0.8333, 0.5113], ["C", 0.1667, 1.0, 0.5113], ["C", 0.3333, 0.3333, 0.5113], ["C", 0.5, 0.6667, 0.5113], ["C", 0.5, 0.1667, 0.5113], ["C", 0.6667, 0.5, 0.5113], ["C", 0.8333, 0.8333, 0.5113], ["C", 0.6667, 1.0, 0.5113], ["C", 0.8333, 0.3333, 0.5113], ["C", 0.0, 0.6667, 0.5113], ["C", 0.0, 0.1667, 0.5113], ["Si", 0.1667, 0.5, 0.4714], ["Si", 0.3333, 0.8333, 0.4714], ["Si", 0.1667, 1.0, 0.4714], ["Si", 0.3333, 0.3333, 0.4714], ["Si", 0.5, 0.6667, 0.4714], ["Si", 0.5, 0.1667, 0.4714], ["Si", 0.6667, 0.5, 0.4714], ["Si", 0.8333, 0.8333, 0.4714], ["Si", 0.6667, 1.0, 0.4714], ["Si", 0.8333, 0.3333, 0.4714], ["Si", 0.0, 0.6667, 0.4714], ["Si", 0.0, 0.1667, 0.4714], ["C", 0.1667, 0.6667, 0.4581], ["C", 0.3333, 0.0, 0.4581], ["C", 0.1667, 0.1667, 0.4581], ["C", 0.3333, 0.5, 0.4581], ["C", 0.5, 0.8333, 0.4581], ["C", 0.5, 0.3333, 0.4581], ["C", 0.6667, 0.6667, 0.4581], ["C", 0.8333, 0.0, 0.4581], ["C", 0.6667, 0.1667, 0.4581], ["C", 0.8333, 0.5, 0.4581], ["C", 0.0, 0.8333, 0.4581], ["C", 0.0, 0.3333, 0.4581], ["Si", 0.1667, 0.6667, 0.4183], ["Si", 0.3333, 0.0, 0.4183], ["Si", 0.1667, 0.1667, 0.4183], ["Si", 0.3333, 0.5, 0.4183], ["Si", 0.5, 0.8333, 0.4183], ["Si", 0.5, 0.3333, 0.4183], ["Si", 0.6667, 0.6667, 0.4183], ["Si", 0.8333, 0.0, 0.4183], ["Si", 0.6667, 0.1667, 0.4183], ["Si", 0.8333, 0.5, 0.4183], ["Si", 0.0, 0.8333, 0.4183], ["Si", 0.0, 0.3333, 0.4183], ["C", 1.0, 0.5, 0.4052], ["C", 0.1667, 0.8333, 0.4052], ["C", 0.0, 0.0, 0.4052], ["C", 0.1667, 0.3333, 0.4052], ["C", 0.3333, 0.6667, 0.4052], ["C", 0.3333, 0.1667, 0.4052], ["C", 0.5, 0.5, 0.4052], ["C", 0.6667, 0.8333, 0.4052], ["C", 0.5, 1.0, 0.4052], ["C", 0.6667, 0.3333, 0.4052], ["C", 0.8333, 0.6667, 0.4052], ["C", 0.8333, 0.1667, 0.4052], ["Si", 1.0, 0.5, 0.3653], ["Si", 0.1667, 0.8333, 0.3653], ["Si", 0.0, 0.0, 0.3653], ["Si", 0.1667, 0.3333, 0.3653], ["Si", 0.3333, 0.6667, 0.3653], ["Si", 0.3333, 0.1667, 0.3653], ["Si", 0.5, 0.5, 0.3653], ["Si", 0.6667, 0.8333, 0.3653], ["Si", 0.5, 1.0, 0.3653], ["Si", 0.6667, 0.3333, 0.3653], ["Si", 0.8333, 0.6667, 0.3653], ["Si", 0.8333, 0.1667, 0.3653], ["C", 0.1667, 0.6667, 0.352], ["C", 0.3333, 0.0, 0.352], ["C", 0.1667, 0.1667, 0.352], ["C", 0.3333, 0.5, 0.352], ["C", 0.5, 0.8333, 0.352], ["C", 0.5, 0.3333, 0.352], ["C", 0.6667, 0.6667, 0.352], ["C", 0.8333, 0.0, 0.352], ["C", 0.6667, 0.1667, 0.352], ["C", 0.8333, 0.5, 0.352], ["C", 0.0, 0.8333, 0.352], ["C", 0.0, 0.3333, 0.352], ["H", 0.1667, 0.6667, 0.3294], ["H", 0.3333, 0.0, 0.3294], ["H", 0.1667, 0.1667, 0.3294], ["H", 0.3333, 0.5, 0.3294], ["H", 0.5, 0.8333, 0.3294], ["H", 0.5, 0.3333, 0.3294], ["H", 0.6667, 0.6667, 0.3294], ["H", 0.8333, 0.0, 0.3294], ["H", 0.6667, 0.1667, 0.3294], ["H", 0.8333, 0.5, 0.3294], ["H", 0.0, 0.8333, 0.3294], ["H", 0.0, 0.3333, 0.3294], ["Si", 0.9973, 0.496, 0.9988], ["Si", 0.1699, 0.8318, 0.9978], ["Si", 0.0025, 0.0012, 0.9985], ["Si", 0.169, 0.3356, 0.9983], ["Si", 0.3321, 0.6678, 0.0], ["Si", 0.3286, 0.1646, 0.0014], ["Si", 0.4999, 0.5007, 0.9997], ["Si", 0.6663, 0.8337, 0.0076], ["Si", 0.5016, 0.0084, 0.9988], ["Si", 0.6641, 0.3368, 0.0014], ["Si", 0.8414, 0.6701, 0.9988], ["Si", 0.8328, 0.1654, 0.9995], ["C", 0.1648, 0.6645, 0.0126], ["C", 0.3332, 0.9985, 0.0134], ["C", 0.1633, 0.1675, 0.0132], ["C", 0.335, 0.5023, 0.013], ["C", 0.5004, 0.8376, 0.0127], ["C", 0.4973, 0.3348, 0.0139], ["C", 0.67, 0.6671, 0.0126], ["C", 0.835, 1.0, 0.0129], ["C", 0.6686, 0.1695, 0.0134], ["C", 0.8341, 0.5026, 0.0132], ["C", 0.004, 0.8361, 0.0122], ["C", 0.0005, 0.3316, 0.0125], ["Si", 0.1655, 0.6657, 0.0524], ["Si", 0.333, 0.9993, 0.0527], ["Si", 0.1657, 0.1666, 0.0527], ["Si", 0.3326, 0.4993, 0.0527], ["Si", 0.4993, 0.8344, 0.0536], ["Si", 0.4989, 0.3334, 0.0532], ["Si", 0.6674, 0.666, 0.0536], ["Si", 0.8346, 0.0008, 0.0537], ["Si", 0.6669, 0.1675, 0.0529], ["Si", 0.8343, 0.5008, 0.0528], ["Si", 0.0017, 0.834, 0.0523], ["Si", 0.0003, 0.3334, 0.0524], ["C", 0.1667, 0.5, 0.0662], ["C", 0.3333, 0.8333, 0.0662], ["C", 0.1667, 1.0, 0.0662], ["C", 0.3333, 0.3333, 0.0662], ["C", 0.5, 0.6667, 0.0662], ["C", 0.5, 0.1667, 0.0662], ["C", 0.6667, 0.5, 0.0662], ["C", 0.8333, 0.8333, 0.0662], ["C", 0.6667, 1.0, 0.0662], ["C", 0.8333, 0.3333, 0.0662], ["C", 0.0, 0.6667, 0.0662], ["C", 0.0, 0.1667, 0.0662], ["Si", 0.1667, 0.5, 0.1061], ["Si", 0.3333, 0.8333, 0.1061], ["Si", 0.1667, 1.0, 0.1061], ["Si", 0.3333, 0.3333, 0.1061], ["Si", 0.5, 0.6667, 0.1061], ["Si", 0.5, 0.1667, 0.1061], ["Si", 0.6667, 0.5, 0.1061], ["Si", 0.8333, 0.8333, 0.1061], ["Si", 0.6667, 1.0, 0.1061], ["Si", 0.8333, 0.3333, 0.1061], ["Si", 0.0, 0.6667, 0.1061], ["Si", 0.0, 0.1667, 0.1061], ["C", 0.1667, 0.6667, 0.1194], ["C", 0.3333, 0.0, 0.1194], ["C", 0.1667, 0.1667, 0.1194], ["C", 0.3333, 0.5, 0.1194], ["C", 0.5, 0.8333, 0.1194], ["C", 0.5, 0.3333, 0.1194], ["C", 0.6667, 0.6667, 0.1194], ["C", 0.8333, 0.0, 0.1194], ["C", 0.6667, 0.1667, 0.1194], ["C", 0.8333, 0.5, 0.1194], ["C", 0.0, 0.8333, 0.1194], ["C", 0.0, 0.3333, 0.1194], ["Si", 0.1667, 0.6667, 0.1592], ["Si", 0.3333, 0.0, 0.1592], ["Si", 0.1667, 0.1667, 0.1592], ["Si", 0.3333, 0.5, 0.1592], ["Si", 0.5, 0.8333, 0.1592], ["Si", 0.5, 0.3333, 0.1592], ["Si", 0.6667, 0.6667, 0.1592], ["Si", 0.8333, 0.0, 0.1592], ["Si", 0.6667, 0.1667, 0.1592], ["Si", 0.8333, 0.5, 0.1592], ["Si", 0.0, 0.8333, 0.1592], ["Si", 0.0, 0.3333, 0.1592], ["C", 1.0, 0.5, 0.1723], ["C", 0.1667, 0.8333, 0.1723], ["C", 0.0, 0.0, 0.1723], ["C", 0.1667, 0.3333, 0.1723], ["C", 0.3333, 0.6667, 0.1723], ["C", 0.3333, 0.1667, 0.1723], ["C", 0.5, 0.5, 0.1723], ["C", 0.6667, 0.8333, 0.1723], ["C", 0.5, 1.0, 0.1723], ["C", 0.6667, 0.3333, 0.1723], ["C", 0.8333, 0.6667, 0.1723], ["C", 0.8333, 0.1667, 0.1723], ["Si", 1.0, 0.5, 0.2122], ["Si", 0.1667, 0.8333, 0.2122], ["Si", 0.0, 0.0, 0.2122], ["Si", 0.1667, 0.3333, 0.2122], ["Si", 0.3333, 0.6667, 0.2122], ["Si", 0.3333, 0.1667, 0.2122], ["Si", 0.5, 0.5, 0.2122], ["Si", 0.6667, 0.8333, 0.2122], ["Si", 0.5, 1.0, 0.2122], ["Si", 0.6667, 0.3333, 0.2122], ["Si", 0.8333, 0.6667, 0.2122], ["Si", 0.8333, 0.1667, 0.2122], ["C", 0.1667, 0.6667, 0.2255], ["C", 0.3333, 0.0, 0.2255], ["C", 0.1667, 0.1667, 0.2255], ["C", 0.3333, 0.5, 0.2255], ["C", 0.5, 0.8333, 0.2255], ["C", 0.5, 0.3333, 0.2255], ["C", 0.6667, 0.6667, 0.2255], ["C", 0.8333, 0.0, 0.2255], ["C", 0.6667, 0.1667, 0.2255], ["C", 0.8333, 0.5, 0.2255], ["C", 0.0, 0.8333, 0.2255], ["C", 0.0, 0.3333, 0.2255], ["H", 0.1667, 0.6667, 0.2481], ["H", 0.3333, 0.0, 0.2481], ["H", 0.1667, 0.1667, 0.2481], ["H", 0.3333, 0.5, 0.2481], ["H", 0.5, 0.8333, 0.2481], ["H", 0.5, 0.3333, 0.2481], ["H", 0.6667, 0.6667, 0.2481], ["H", 0.8333, 0.0, 0.2481], ["H", 0.6667, 0.1667, 0.2481], ["H", 0.8333, 0.5, 0.2481], ["H", 0.0, 0.8333, 0.2481], ["H", 0.0, 0.3333, 0.2481], ["Mg", 0.8417, 0.2276, 0.8137], ["O", 0.4792, 0.7894, 0.695], ["Mg", 0.5929, 0.7758, 0.8948], ["O", 0.7638, 0.3478, 0.9132], ["O", 0.7389, 0.0889, 0.7241], ["O", 0.411, 0.0916, 0.7292], ["Mg", 0.4534, 0.5991, 0.6876], ["Mg", 0.1363, 0.8211, 0.8799], ["O", 0.9379, 0.72, 0.7777], ["O", 0.5028, 0.0215, 0.9645], ["O", 0.8242, 0.1505, 0.9653], ["O", 0.3938, 0.2694, 0.6783], ["O", 0.8776, 0.3531, 0.7788], ["O", 0.9959, 0.0002, 0.9637], ["O", 0.7969, 0.8295, 0.7408], ["Ca", 0.3019, 0.8578, 0.7615], ["O", 0.7027, 0.5257, 0.8047], ["O", 0.6404, 0.6174, 0.6708], ["Mg", 0.2952, 0.1425, 0.7566], ["O", 0.2938, 0.7893, 0.8876], ["O", 0.95, 0.6562, 0.8856], ["Ca", 0.1913, 0.6949, 0.6919], ["O", 0.6618, 0.318, 0.6133], ["O", 0.4952, 0.9991, 0.613], ["O", 0.1358, 0.9576, 0.9089], ["Mg", 0.4706, 0.5247, 0.8507], ["O", 0.7491, 0.285, 0.67], ["Ca", 0.1688, 0.3354, 0.7043], ["Mg", 0.9602, 0.5204, 0.8588], ["Mg", 0.6001, 0.3443, 0.8939], ["O", 0.7569, 0.7734, 0.9136], ["Ca", 0.6638, 0.255, 0.7514], ["Mg", 0.6374, 0.3961, 0.838], ["O", 0.827, 0.6613, 0.6126], ["Mg", 0.0843, 0.3068, 0.8674], ["Mg", 0.0339, 0.8843, 0.752], ["O", 0.2152, 0.6063, 0.7685], ["O", 0.1589, 0.3393, 0.6105], ["Mg", 0.6817, 0.1633, 0.6334], ["O", 0.4132, 0.8845, 0.8119], ["O", 0.8489, 0.6808, 0.9641], ["O", 0.1055, 0.814, 0.7212], ["Ca", 0.4999, 0.3697, 0.7198], ["Mg", 0.739, 0.6847, 0.7763], ["O", 0.5277, 0.6398, 0.7863], ["O", 0.8433, 0.1778, 0.612], ["O", 0.4983, 0.8402, 0.7538], ["Mg", 0.2634, 0.5911, 0.8844], ["O", 0.6559, 0.8241, 0.6135], ["O", 0.7398, 0.457, 0.721], ["O", 0.976, 0.4745, 0.965], ["Ca", 0.7667, 0.2024, 0.8792], ["Mg", 0.501, 0.4433, 0.7938], ["O", 0.3337, 0.1653, 0.6128], ["O", 0.6546, 0.336, 0.9673], ["O", 0.1167, 0.1093, 0.7367], ["Mg", 0.6801, 0.6202, 0.9414], ["O", 0.3209, 0.1591, 0.968], ["Ca", 0.2548, 0.6312, 0.8154], ["Mg", 0.8237, 0.1588, 0.6869], ["Mg", 0.789, 0.9467, 0.8375], ["Mg", 0.6341, 0.8668, 0.7249], ["O", 0.6768, 0.0153, 0.6609], ["O", 0.0518, 0.4521, 0.8864], ["Mg", 0.0448, 0.0117, 0.8761], ["O", 0.1668, 0.8209, 0.6116], ["O", 0.4995, 0.4957, 0.6132], ["Ca", 0.195, 0.1822, 0.9339], ["Mg", 0.799, 0.6996, 0.877], ["Mg", 0.3163, 0.9927, 0.63], ["O", 0.0378, 0.1609, 0.8983], ["O", 0.8029, 0.3614, 0.8378], ["O", 0.322, 0.9214, 0.6673], ["O", 0.0061, 0.5153, 0.6113], ["O", 0.3925, 0.4999, 0.724], ["O", 0.5121, 0.5194, 0.9651], ["O", 0.0577, 0.6393, 0.8267], ["O", 0.2698, 0.5116, 0.6659], ["O", 0.9063, 0.1621, 0.8468], ["O", 0.4329, 0.3425, 0.8291], ["Ca", 0.9903, 0.549, 0.921], ["O", 0.205, 0.9889, 0.7836], ["Ca", 0.4806, 0.9218, 0.8582], ["Mg", 0.7989, 0.3037, 0.9506], ["O", 0.0056, 0.1909, 0.6712], ["Ca", 0.8683, 0.0175, 0.6386], ["Ca", 0.8391, 0.0186, 0.9287], ["O", 0.6338, 0.9747, 0.9025], ["Ca", 0.6198, 0.3924, 0.6547], ["O", 0.3441, 0.6794, 0.9662], ["Ca", 0.3969, 0.8436, 0.9326], ["Ca", 0.3033, 0.3269, 0.6405], ["Ca", 0.3715, 0.1106, 0.8195], ["Ca", 0.048, 0.841, 0.8178], ["O", 0.902, 0.8652, 0.8514], ["Mg", 0.3972, 0.6243, 0.7543], ["O", 0.4797, 0.3016, 0.7671], ["O", 0.1874, 0.3476, 0.9641], ["Mg", 0.3478, 0.5237, 0.9474], ["O", 0.2072, 0.9953, 0.8543], ["Mg", 0.4851, 0.1873, 0.9484], ["Mg", 0.0302, 0.4821, 0.7526], ["O", 0.9653, 0.617, 0.671], ["Mg", 0.8849, 0.5294, 0.8005], ["Mg", 0.9936, 0.6679, 0.6313], ["Mg", 0.3424, 0.0994, 0.885], ["Ca", 0.0423, 0.3864, 0.6429], ["Ca", 0.2312, 0.0352, 0.6971], ["O", 0.0286, 0.4353, 0.7137], ["Mg", 0.5643, 0.8549, 0.7923], ["Ca", 0.5212, 0.0248, 0.6962], ["O", 0.168, 0.8233, 0.9636], ["O", 0.5866, 0.776, 0.8531], ["Mg", 0.6639, 0.6622, 0.6304], ["O", 0.2698, 0.4863, 0.8513], ["O", 0.4221, 0.2398, 0.9143], ["O", 0.7651, 0.0142, 0.7986], ["O", 0.5315, 0.1677, 0.8649], ["Mg", 0.0265, 0.8543, 0.9441], ["Ca", 0.844, 0.6909, 0.7045], ["Mg", 0.8715, 0.4425, 0.6948], ["Ca", 0.8915, 0.0732, 0.755], ["O", 0.4122, 0.6234, 0.9119], ["O", 0.0129, 0.99, 0.6121], ["O", 0.6288, 0.5089, 0.8716], ["Ca", 0.4802, 0.8264, 0.6461]]}, "definitions": "The barrier for holes is the channel's valence edge less the insulator's, and that for electrons is the insulator's conduction edge less the channel's. By our own rule, the glass's valence edge passes over one filled level for every 20 anions, which in oxides usually puts it 0.2 to 0.7 eV under the highest, and with nitrogen can put it further. Its conduction edge passes over up to as many empty levels that are spread over fewer than ten atoms.", "run_times": ["r²SCAN and HSE06 on the channel's crystal (8 atoms): 8 s on 16 vCPUs (Intel Xeon).", "melt, quench and vibrations of the glass with PET-MAD, 6 runs (120 atoms): 1,305 to 1,945 s each on 4 vCPUs (AMD EPYC, Intel Xeon).", "r²SCAN relaxation of the glass in the DFT code, 6 runs (120 atoms): 197 to 710 s each on 16 vCPUs (Intel Xeon).", "levels of the glass in the DFT code, once with HSE06 and twice with dielectric-dependent PBE0, 6 runs (120 atoms): 541 to 1,906 s each on 16 vCPUs (Intel Xeon).", "melt and quench of the insulator on the channel with PET-MAD, 10 runs (294 atoms): 985 to 1,802 s each on 16 vCPUs (AMD EPYC, Intel Xeon).", "r²SCAN relaxation of the stack in the DFT code, 10 runs (390 atoms): 245 to 599 s each on 16 vCPUs (Intel Xeon)."]}